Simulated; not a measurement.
{"formula": "BaMg11Zn", "space_group": "C2/m", "property": "optical response and colour of a metal", "method": {"name": "r²SCAN", "program": "dft", "known_error": "In our tests on 21 metals, its reflectance near 633 nm missed the measured one by 4 percentage points in the median, but by 19 to 28 in copper, TiN and AuAl₂, and in an earlier test by 38 in VN."}, "notes": ["The spectrum is that of independent particles, without local fields or spin–orbit coupling. The free electrons' damping isn't calculated, but taken as 0.1 eV. The transitions between bands are smeared by 0.1 eV, and their lifetimes, which would smooth peaks and dips, are left out.", "A reflectance is a flat surface's at normal incidence, and the colour is that of its mirror reflection in daylight. They and ε are means over polarisations. The film is free-standing and has that mean ε, and the sunlight is AM1.5G. The sphere is far smaller than the wavelength, and a value for a range is a mean over photon energy.", "The lowest plasmon is taken as the first energy at which ε₁ rises through zero with an ε₂ under 2, or under 5 if that zero is sharp. The strongest peak of energy loss can lie far higher. Over 8 eV ε₁ often grazes zero, so the plasmon can be many eV wide, and another zero could have counted. Its energy hasn't been tested against measurement."], "structure": {"cell": {"a": 5.786, "b": 14.805, "c": 7.874, "beta": 109.79}, "sites": [["Ba", "2a", 0, 0, 0], ["Mg", "2c", 0, 0, 0.5], ["Mg", "4e", 0.25, 0.25, 0], ["Mg", "8j", 0.1023, 0.3915, 0.2304], ["Mg", "8j", 0.1727, 0.1767, 0.3593], ["Zn", "2d", 0, 0.5, 0.5]], "relaxed_in": "r²SCAN", "starting_structure": "a calculated one from the Alexandria database"}, "values": {"unscreened_plasma_energy_of_free_electrons_eV": 4.11, "least_unscreened_plasma_energy_over_polarisations_eV": 3.54, "polarisation_of_plasmon_and_onset": "in the direction in which the crystal conducts best", "lowest_plasmon_eV": 10.26, "interband_onset_eV": null, "reflectance_percent": {"450 nm": 82, "550 nm": 81, "633 nm": 81, "650 nm": 81}, "permittivity_at_633_nm": {"ε1": -25, "ε2": 17}, "interband_ε2": {"0.5 eV": 133, "0.75 eV": 81, "1 eV": 54, "1.25 eV": 50, "1.5 eV": 37, "2 eV": 16, "3 eV": 4.7, "5 eV": 1.1}, "plasmonic_quality_−ε1/ε2_at_633_nm": 1.5, "colour_CIELAB": {"L*": 92, "a*": 0, "b*": 0, "C*": 0}, "sunlight_absorbed_by_an_opaque_piece_percent": 20, "daylight_through_a_10_nm_film_percent": 22, "width_of_hyperbolic_range_eV": 0.0, "absorption_of_a_small_sphere_in_water_um2_per_um3": {"400 to 700 nm": 9.7, "700 to 1350 nm": 2.4}, "mean_interband_ε2_from_800_to_2500_nm": 65}, "ground_state": {"method": "r²SCAN", "program": "dft", "energy_above_hull_meV_per_atom": 19, "magnetic_order": "none"}, "notes_on_the_results": {"notes": ["The free electrons' plasma energy is 4.11 eV (4.9 at 5° from a, 3.7 along b and 3.5 nearly perpendicular to the ab plane). The plasmon is given for light polarised in the direction in which the crystal conducts best. With the transitions between bands, the lowest plasmon lies at 10.26 eV, where that polarisation's ε₁ rises through zero and ε₂, with the free electrons' part, is 0.14.", "For light polarised in the direction in which the crystal conducts best, the ε₂ of the transitions between bands is already over 1 at 0.3 eV, the lowest energy that is looked at, so no onset is given. A clear window, in which it stays under 1 just above the plasmon, is looked for only where the plasmon lies under 5 eV.", "The absorption of a small sphere of it in water has no strong, clear peak between 0.5 and 5 eV, but rises to 450 μm² per μm³ by 5 eV. The sphere's plasmon needs ε₁ near −3.5 and a small ε₂."]}, "run_times": {"this_property": ["r²SCAN single point with independent-particle optics (13 atoms, 240 k-points, 161 bands, k·p interpolation between the k-points): 67 s on 16 vCPUs (AMD EPYC)."]}}